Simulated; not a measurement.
{"formula": "Cs3Ac3PuS8", "space_group": "R-3m", "property": "effective masses", "method": {"name": "r²SCAN+rVV10 without spin–orbit coupling or phonons, as the bare bands' conductivity masses, averaged over each edge's carriers at 300 K", "program": "The DFT code and BoltzTraP2 26.3.1", "known_error": "We have no test on magnets or on bands as narrow as its electrons', whose masses depend strongly on the functional, and whose real carriers often hop as small polarons."}, "notes": ["A carrier's mass is the harmonic mean over directions.", "The distance to the next band is the least at one k-point, among the states within 0.1 eV of the edge.", "The masses are averaged over magnetic domains.", "A density-of-states mass is that of one band with both spins which would hold as many carriers.", "The moments are held in their order, which a real crystal may have lost at 300 K. Another order, even of nearly the same energy, can halve or double a heavy mass.", "Values are capped at 50 mₑ. A heavier mass is only rough, and the interpolation's noise can make it far too light.", "In reality an actinide's 5f bands are much changed by spin–orbit coupling and by correlation, which are left out, so the figures for any edge that is made of them are only a rough guide.", "Coordinates of k are in the reciprocal axes of the conventional cell.", "The remaining notes are on the crystal's structure and ground state.", "A partly filled 5f shell has several states in r²SCAN, and a calculation can end in one that is up to 0.1 eV per atom above the lowest, with another gap and another ranking of the magnetic orders.", "r²SCAN puts the filled 5f levels of plutonium too high and the empty ones too low, so the real gap may be much wider than r²SCAN's.", "r²SCAN+rVV10 can choose the wrong magnetic order, or give one to a crystal that really has none."], "caution": "Some of these results are doubtful; see the notes after them.", "values": {"electron_mass_mₑ": 20, "electron_masses_by_direction_mₑ": {"in the ab plane": 14, "along c": "over 50"}, "electron_density_of_states_mass_mₑ": 8.1, "effective_density_of_conduction_states_at_300_K_per_cm3": 5.8e+20, "conduction_bottom_at": "zone-boundary point k = (0, 0.5, 1)", "distance_to_the_next_conduction_band_of_its_spin_eV": 0.1, "distance_to_the_conduction_bottom_of_the_other_spin_eV": 1.14, "hole_mass_mₑ": 1.5, "hole_masses_by_direction_mₑ": {"in the ab plane": 1.1, "along c": 7.8}, "hole_density_of_states_mass_mₑ": 1.5, "effective_density_of_valence_states_at_300_K_per_cm3": 4.4e+19, "valence_top_at": "Γ", "distance_to_the_next_valence_band_of_its_spin_eV": 0.02, "distance_to_the_valence_top_of_the_other_spin_eV": 0.47}, "structure": {"cell": {"a": 8.708, "c": 24.396}, "sites": [["Cs", "9d", 0.5, 0, 0.5], ["Ac", "9e", 0.5, 0, 0], ["Pu", "3a", 0, 0, 0], ["S", "6c", 0, 0, 0.2684], ["S", "18h", 0.153, 0.847, 0.0601]], "relaxed_in": "r²SCAN+rVV10", "starting_structure": "a calculated one from the Alexandria database"}, "ground_state": {"method": "r²SCAN+rVV10", "program": "dft", "energy_above_hull_meV_per_atom": 43, "magnetic_order": "ferromagnetic", "kind_of_order_is_decided_in_this_method": false}, "notes_on_the_results": {"notes": ["Electrons, whose edge lies at the zone-boundary point k = (0, 0.5, 1): 14.0 mₑ in the ab plane and 170 along c, with a harmonic mean of 20.2. Their density-of-states mass, that of one band with both spins which would hold as many carriers as all their valleys do, is 8.12 mₑ. At the edge's own wavevector, the next band of its spin lies 0.16 eV higher. Among the states within 0.1 eV of the edge, that vertical distance falls to about 0.10 eV. The other spin's edge lies about 1.14 eV higher.", "The gap of these bands, 0.88 eV, is well under HSE06's, 2.00, so their edges may be other states than the real ones, or have other shapes.", "The remaining notes are on the crystal's structure and ground state.", "The ground state's moments on plutonium are the spins alone, without the orbital moments that spin–orbit coupling brings. The real moments on plutonium, and their order, may be quite different, or they may vanish.", "The magnetic order is undecided, since the lowest states are too close to rank with confidence.", "The gap depends on the order: in r²SCAN+rVV10 and on the same k-points, another state, with opposed spins and no net moment, has a gap that is 0.08 eV wider."]}, "run_times": {"this_property": ["r²SCAN+rVV10 single point with band energies, 5 runs (15 atoms, 72 k-points, spin-polarised): from 2.7 min (bands at 39 k-points) to 5.7 min (bands at 320 k-points) on 16 vCPUs (Intel Xeon), summing to 20 min.", "BoltzTraP2, band interpolation and Boltzmann transport (15 atoms, 9 bands, 505 irreducible k-points): 4 s on 4 vCPUs (Intel Xeon).", "Together these used 5.4 vCPU-hours."]}}